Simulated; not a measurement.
{"formula": "Ba3ZrRuO7", "space_group": "I4mm", "property": "electric field gradients and quadrupole couplings", "method": {"name": "r²SCAN", "program": "dft", "known_error": "In our tests on 74 crystals, none a known magnet or with a U, 83 quadrupole couplings lay typically 10% from the measured ones, but small ones can be far off, and in four salts with nearly degenerate d orbitals Fe's Mössbauer splittings were mostly 1.6 to 3 times too large."}, "notes": ["The gradients are for atoms at rest. Vzz is the tensor's principal value of largest size. A coupling is the size of eQVzz/h, for the isotope's tabulated quadrupole moment Q (Stone, IAEA, INDC(NDS)-0833, 2021). A site's number counts its element's sites in the structure's order.", "At Ba1, Ba2, Ba3, Zr and Ru, a coarser mesh of k-points may change the gradient by up to a quarter, or by 0.04 × 10²¹ V/m² where it is small.", "The remaining notes are on the crystal's structure and ground state.", "Without a U, r²SCAN can turn an insulating oxide or halide with moments into a metal.", "r²SCAN can give a metal moments that are too large, or that the real one lacks, and can choose the wrong order."], "caution": "The crystal's structure or ground state is in some doubt; see the notes after the results.", "values": {"sites": {"Ba1": {"Vzz_1e21_V_per_m2": -6.17, "asymmetry": 0.13, "isotope": "137Ba", "quadrupole_coupling_size_MHz": 35.2, "highest_NQR_line_MHz": 17.7}, "Ba2": {"Vzz_1e21_V_per_m2": 1.76, "asymmetry": 0.07, "isotope": "137Ba", "quadrupole_coupling_size_MHz": 10.1, "highest_NQR_line_MHz": 5.03}, "Ba3": {"Vzz_1e21_V_per_m2": -3.9, "asymmetry": 0.09, "isotope": "137Ba", "quadrupole_coupling_size_MHz": 22.2, "highest_NQR_line_MHz": 11.1}, "Zr": {"Vzz_1e21_V_per_m2": 6.72, "asymmetry": 0.0, "isotope": "91Zr", "quadrupole_coupling_size_MHz": 28.6, "highest_NQR_line_MHz": 8.58}, "Ru": {"Vzz_1e21_V_per_m2": 8.5, "asymmetry": 0.17, "isotope": "101Ru", "quadrupole_coupling_size_MHz": 94.5, "highest_NQR_line_MHz": 28.2}, "O1": {"Vzz_1e21_V_per_m2": 5.91, "asymmetry": 0.39, "Vzz_axis": "along c (towards a neighbouring Ru)", "isotope": "17O", "quadrupole_coupling_size_MHz": 3.66, "highest_NQR_line_MHz": 1.07}, "O2": {"Vzz_1e21_V_per_m2": 5.27, "asymmetry": 0.27, "Vzz_axis": "along c (along its bonds to Ru and Zr)", "isotope": "17O", "quadrupole_coupling_size_MHz": 3.26, "highest_NQR_line_MHz": 0.965}, "O3": {"Vzz_1e21_V_per_m2": -1.48, "asymmetry": 0.13, "Vzz_axis": "along c (towards a neighbouring Zr)", "isotope": "17O", "quadrupole_coupling_size_MHz": 0.918, "highest_NQR_line_MHz": 0.275}, "O4": {"Vzz_1e21_V_per_m2": 12.3, "asymmetry": 0.23, "Vzz_axis": "at right angles to c (towards a neighbouring Ru)", "isotope": "17O", "quadrupole_coupling_size_MHz": 7.64, "highest_NQR_line_MHz": 2.27}, "O5": {"Vzz_1e21_V_per_m2": -1.97, "asymmetry": 0.26, "Vzz_axis": "at right angles to c (towards a neighbouring Zr)", "isotope": "17O", "quadrupole_coupling_size_MHz": 1.22, "highest_NQR_line_MHz": 0.361}}}, "structure": {"cell": {"a": 4.124, "c": 21.536}, "sites": [["Ba", "2a", 0, 0, 0], ["Ba", "2a", 0, 0, 0.1763], ["Ba", "2a", 0, 0, 0.369], ["Zr", "2a", 0, 0, 0.7773], ["Ru", "2a", 0, 0, 0.5845], ["O", "2a", 0, 0, 0.4925], ["O", "2a", 0, 0, 0.6775], ["O", "2a", 0, 0, 0.8748], ["O", "4b", 0, 0.5, 0.0853], ["O", "4b", 0, 0.5, 0.2765]], "relaxed_in": "r²SCAN", "starting_structure": "a calculated one, made by putting other elements into a structure from the Materials Project or the Crystallography Open Database and relaxing it with the learned potential PET-OMat"}, "ground_state": {"method": "r²SCAN", "program": "dft", "energy_above_hull_meV_per_atom": 22, "magnetic_order": "antiferromagnetic", "kind_of_order_is_decided_in_this_method": false}, "notes_on_the_results": {"notes": ["By Löwdin's projections, O1's p orbital along the axis of Vzz holds 1.54 electrons, and the two across it 1.70 each on average; O2's p orbital along the axis of Vzz holds 1.57 electrons, and the two across it 1.70 each on average; O4's p orbital along the axis of Vzz holds 1.46 electrons, and the two across it 1.73 each on average. These counts move charge from anions to cations, so they compare only between sites with like neighbours, and to about 0.03 electron. In our tests such counts followed large changes of a gradient, but not always those of about 10%.", "The gradients are those of the magnetic state, whose order, uneven filling of the orbitals or slight distortion can give a site a gradient or an asymmetry that the structure's symmetry forbids. Where it makes a site's atoms differ, the largest is given. Vzz runs from +11.7 to +12.3 at O4. An NQR line leaves out the hyperfine field of that order, which would split it.", "The remaining notes are on the crystal's structure and ground state.", "The magnetic order is undecided, since the lowest states are too close to rank with confidence.", "In its magnetic order, a distortion shifts atoms by up to 0.01 Å, which is averaged out in the structure that is given.", "The ground state leaves out spin–orbit coupling, which is strong on Ru, and can change or remove the moments, and with them the order and any gap."]}, "run_times": {"this_property": ["r²SCAN single point with electric field gradients, 2 runs (24 atoms, spin-polarised): 82 s (240 k-points) and 3.3 min (576 k-points) on 16 vCPUs (AMD EPYC).", "r²SCAN single point (24 atoms, 288 k-points, spin-polarised): 1.9 min on 16 vCPUs (AMD EPYC).", "Together these used 1.8 vCPU-hours."]}}